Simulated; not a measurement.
{"formula": "VMnPd2", "space_group": "P4/mmm", "property": "optical response and colour of a metal", "method": {"name": "r²SCAN", "program": "dft", "known_error": "In our tests on 21 metals, its reflectance near 633 nm missed the measured one by 4 percentage points in the median, but by 19 to 28 in copper, TiN and AuAl₂, and in an earlier test by 38 in VN."}, "notes": ["The spectrum is that of independent particles, without local fields or spin–orbit coupling. The free electrons' damping isn't calculated, but taken as 0.1 eV. The transitions between bands are smeared by 0.1 eV, and their lifetimes, which would smooth peaks and dips, are left out.", "A reflectance is a flat surface's at normal incidence, and the colour is that of its mirror reflection in daylight. They and ε are means over polarisations. The film is free-standing and has that mean ε, and the sunlight is AM1.5G. The sphere is far smaller than the wavelength, and a value for a range is a mean over photon energy.", "These are the figures of the magnetic order that is given, and can change much with that order. The plasma energy and colour can be far off if the moments are false.", "The lowest plasmon is taken as the first energy at which ε₁ rises through zero with an ε₂ under 2, or under 5 if that zero is sharp. The strongest peak of energy loss can lie far higher. Over 8 eV ε₁ often grazes zero, so the plasmon can be many eV wide, and another zero could have counted. Its energy hasn't been tested against measurement.", "The remaining notes are on the crystal's structure and ground state.", "r²SCAN can give a metal moments that are too large, or that the real one lacks, and can choose the wrong order."], "structure": {"cell": {"a": 3.921, "c": 3.775}, "sites": [["V", "1a", 0, 0, 0], ["Mn", "1c", 0.5, 0.5, 0], ["Pd", "2e", 0, 0.5, 0.5]], "relaxed_in": "r²SCAN", "starting_structure": "a calculated one from the Alexandria database"}, "values": {"unscreened_plasma_energy_of_free_electrons_eV": 4.16, "least_unscreened_plasma_energy_over_polarisations_eV": 4.05, "polarisation_of_plasmon_and_onset": "none, as they are those of the mean ε", "lowest_plasmon_eV": 10.14, "interband_onset_eV": null, "reflectance_percent": {"450 nm": 66, "550 nm": 59, "633 nm": 57, "650 nm": 57}, "permittivity_at_633_nm": {"ε1": 10, "ε2": 32}, "interband_ε2": {"0.5 eV": 38, "0.75 eV": 28, "1 eV": 22, "1.25 eV": 22, "1.5 eV": 24, "2 eV": 32, "3 eV": 16, "5 eV": 7.2}, "colour_CIELAB": {"L*": 82, "a*": 0, "b*": -5, "C*": 5}, "sunlight_absorbed_by_an_opaque_piece_percent": 42, "daylight_through_a_10_nm_film_percent": 13, "width_of_hyperbolic_range_eV": 0.0, "absorption_of_a_small_sphere_in_water_um2_per_um3": {"400 to 700 nm": 9.8, "700 to 1350 nm": 4.3}, "mean_interband_ε2_from_800_to_2500_nm": 25}, "ground_state": {"method": "r²SCAN", "program": "dft", "energy_above_hull_meV_per_atom": 7, "magnetic_order": "ferrimagnetic"}, "notes_on_the_results": {"notes": ["The free electrons' plasma energy is 4.16 eV (4.0 across c and 4.4 along c). The mean ε₁ first rises through zero at 0.95 eV, but with an ε₂ of 25 that is too damped to count as a plasmon. The lowest zero that is sharp, or has little loss, is the plasmon at 10.14 eV.", "Up to 8 eV, the mean ε₂ of the transitions between bands has a local peak of 33 at 2.4 eV. It is already over 1 at 0.3 eV, the lowest energy that is looked at, so no onset is given. A clear window, in which it stays under 1 just above the plasmon, is looked for only where the plasmon lies under 5 eV.", "At 633 nm, depending on the polarisation, it reflects 60% across c and 51% along c, a contrast of 8 points by the unrounded values.", "The absorption of a small sphere of it in water has no strong, clear peak between 0.5 and 5 eV, but rises to 73 μm² per μm³ by 5 eV. The sphere's plasmon needs ε₁ near −3.5 and a small ε₂.", "From 2.38 eV to 2.50 eV, ε₁ is negative for one polarisation and positive for another, and that is the widest of several such stretches. But to count as hyperbolic it has to be larger in size than ε₂ in both, and no such range is 0.05 eV wide. Within that stretch it comes nearest at 2.45 eV, where ε is −3.0 + 34i across c and 2.7 + 33i along c."]}, "run_times": {"this_property": ["r²SCAN single point with independent-particle optics (4 atoms, 3,456 k-points, 72 bands, k·p interpolation between the k-points, spin-polarised): 2.5 min on 4 vCPUs (AMD EPYC)."]}}